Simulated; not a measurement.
{"formula": "C18H15NO5", "space_group": "Cc", "property": "refractive index and optical absorption", "method": {"name": "r²SCAN+rVV10 by independent particles, moved to HSE06's gap, without excitons, local fields, phonons or spin–orbit coupling", "program": "dft", "known_error": "In our tests on three crystals of molecules or rare-gas atoms the refractive index was 6 to 9% too high, partly because their relaxed cells are denser than the measured ones."}, "notes": ["Local fields, which are strong in a molecule or a molecular ion, would lower the index most along its bonds, and can halve the birefringence, though they hardly changed a carbonate's.", "The onsets rest on HSE06's gap, which is too narrow in such crystals, and leave out excitons, which lower a real edge and so take back much of that error, or reverse it. In our two tests, that gap lay 0.3 and 0.4 eV above the measured edge of absorption.", "The remaining notes are on the crystal's structure and ground state.", "In a crystal of molecules, the gap in r²SCAN+rVV10 was typically 35 to 45% narrower than by G₀W₀ in our tests."], "values": {"refractive_index_at_long_wavelengths": 1.71, "electronic_permittivity": 2.93, "refractive_index_at_589_nm": 1.75, "refractive_index_at_589_nm_by_polarisation": {"along c": 1.64, "along b": 1.73, "perpendicular to the bc plane": 1.87}, "birefringence_at_long_wavelengths": 0.202, "birefringence_at_589_nm": 0.227, "abbe_number": 26, "onset_of_direct_absorption_at_1_per_μm_eV": 4.16, "onset_above_band_gap_eV": 0.03, "onset_of_direct_absorption_at_10_per_μm_eV": 5.05, "direct_absorption_at_589_nm_per_μm": 0, "efficiency_of_an_ideal_solar_cell_0.5_μm_thick_by_direct_absorption_percent": 0.0}, "structure": {"cell": {"a": 12.568, "b": 12.665, "c": 9.694, "beta": 102.78}, "sites": [["C", "4a", 0, -0.0103, 0], ["C", "4a", 0.0249, 0.4805, 0.5346], ["C", "4a", 0.0353, 0.0766, 0.0861], ["C", "4a", 0.1137, 0.2944, 0.7187], ["C", "4a", 0.1163, 0.2907, 0.4593], ["C", "4a", 0.1442, 0.4618, 0.5872], ["C", "4a", 0.1657, 0.3422, 0.6027], ["C", "4a", 0.3031, -0.0099, 0.9221], ["C", "4a", 0.3134, 0.4742, 0.5125], ["C", "4a", 0.335, 0.2545, 0.1957], ["C", "4a", 0.3497, 0.3853, 0.5951], ["C", "4a", 0.361, 0.0831, 0.5169], ["C", "4a", 0.3551, 0.0782, 0.8823], ["C", "4a", 0.3898, 0.4643, 0.9637], ["C", "4a", 0.4506, 0.288, 0.2573], ["C", "4a", 0.4597, 0.3607, 0.6331], ["C", "4a", 0.4715, 0.0677, 0.5736], ["C", "4a", 0.4656, 0.0904, 0.9383], ["H", "4a", 0.0578, 0.0593, 0.4615], ["H", "4a", 0.1212, 0.0966, 0.1161], ["H", "4a", 0.1744, 0.4991, 0.691], ["H", "4a", 0.1837, 0.4283, 0.9463], ["H", "4a", 0.217, 0.0222, 0.3778], ["H", "4a", 0.282, 0.2869, 0.2603], ["H", "4a", 0.3199, 0.1521, 0.5451], ["H", "4a", 0.3122, 0.1369, 0.8095], ["H", "4a", 0.3075, 0.2824, 0.0872], ["H", "4a", 0.3274, 0.1686, 0.1967], ["H", "4a", 0.3615, 0.3956, 0.8991], ["H", "4a", 0.4609, 0.3735, 0.2589], ["H", "4a", 0.4824, 0.2567, 0.3629], ["H", "4a", 0.4852, 0.2937, 0.7014], ["H", "4a", 0.5175, 0.1236, 0.6483], ["O", "4a", 0.0165, 0.3242, 0.3905], ["O", "4a", 0.0181, 0.2524, 0.6634], ["O", "4a", 0.1578, 0.298, 0.8429], ["O", "4a", 0.1605, 0.2223, 0.4071], ["O", "4a", 0.2781, 0.3201, 0.6451], ["N", "4a", 0.2022, 0.4969, 0.481]], "relaxed_in": "r²SCAN+rVV10", "starting_structure": "a measured one from the Crystallography Open Database"}, "ground_state": {"method": "r²SCAN+rVV10", "program": "dft", "energy_above_hull_meV_per_atom": 234, "magnetic_order": "none"}, "notes_on_the_results": {"notes": ["Every transition is moved up by 0.91 eV, which makes the least direct gap 4.13 eV, as in HSE06. That is also its band gap, to within 0.02 eV.", "The transition across r²SCAN+rVV10's least direct gap, at Γ, is weak: its Kane energy 2|p|²/m is 0.02 eV, as a mean over polarisations. That is summed over the 2 transitions within about 0.03 eV of the lowest. The first transition at that point whose mean Kane energy is 1 eV or more lies 1.04 eV higher.", "The polarisations' onsets lie close together: their spread, from where one reaches 1 per μm to where all do, is 0.08 eV.", "Up to 11 eV, the mean ε₂, smoothed by 0.1 eV, has peaks of 3.4 at 5.2 eV, 4.2 at 5.8 eV, 3.9 at 6.4 eV and 1.5 at 6.9 eV.", "The remaining notes are on the crystal's structure and ground state.", "Its volume ends 7% smaller than in the measured structure from which it began. The calculation leaves out thermal and zero-point expansion."]}, "run_times": {"this_property": ["HSE06 single point with band energies (78 atoms, 8 k-points, bands at 6 k-points): 1.7 min on 32 vCPUs (Intel Xeon).", "r²SCAN+rVV10 single point with independent-particle optics (78 atoms, 24 k-points, 12-point k-mesh for the optics, 307 bands, k·p interpolation between the k-points): 1.7 min on 16 vCPUs (Intel Xeon).", "r²SCAN+rVV10 single point with independent-particle optics (78 atoms, 24 k-points, 1 k-point for the optics, 108 empty bands): 64 s on 16 vCPUs (Intel Xeon).", "Together these used 98 vCPU-minutes."]}}